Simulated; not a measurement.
{"formula": "NbCrGe", "space_group": "P-62m", "property": "dilute substitutional solute", "of": {"solute": "Ga"}, "method": {"name": "r²SCAN supercell, relaxed in a fixed cell and corrected for its strain", "program": "dft", "known_error": "In pure non-magnetic metals, plain r²SCAN missed 22 measured heats of solution by 0.13 eV on average and up to 0.5, 32 changes of volume by 0.6 Å³ and up to 3.8, with transition metals' the worst, and 18 bindings with a vacancy by 0.07 eV and up to 0.2, and all three heats at saturation were 0.3 to 0.7 eV too high; no compound was checked; no magnet was checked in this functional."}, "notes": ["One atom of Ga took the place of one of Ge or Cr or Nb in a ferromagnetic supercell of 54 atoms that repeats every 9.9 Å, and the atoms were relaxed in the fixed cell. Each of four unlike sites was calculated.", "An element's sites are numbered in the order in which the structure lists them.", "The remaining notes are on the crystal's structure and ground state.", "r²SCAN puts the magnetic metals Cr, Fe and Co too low in energy beside many of their compounds, so one that has been made can seem unstable, most of all where that element is among its competing phases.", "r²SCAN can give a metal moments that are too large, or that the real one lacks, and can choose the wrong order.", "r²SCAN's large moments on Cr made several metals' volumes over 5% too large in our tests."], "caution": "The crystal's structure or ground state is in some doubt; see the notes after the results.", "values": {"replaces": "Ge", "site": ["Ge", "2d", "1/3", "2/3", 0.5], "heat_of_solution_from_its_element_eV": 0.34, "chemical_potential_of_the_replaced_atom_for_that_heat_from_its_element_eV": -0.04, "heat_of_solution_at_saturation_eV": 0.73, "change_of_volume_Å3_per_solute_atom": -0.5}, "structure": {"cell": {"a": 6.617, "c": 3.686}, "sites": [["Nb", "3f", 0.4159, 0, 0], ["Cr", "3g", 0.7512, 0, 0.5], ["Ge", "1a", 0, 0, 0], ["Ge", "2d", "1/3", "2/3", 0.5]], "relaxed_in": "r²SCAN", "starting_structure": "a calculated one from the Materials Project"}, "ground_state": {"method": "r²SCAN", "program": "dft", "energy_above_hull_meV_per_atom": 13, "magnetic_order": "ferromagnetic"}, "notes_on_the_results": {"notes": ["Its heat of solution on Ge2 is 0.34 eV, counted from α-Ga (space group Cmce). That is for the growth of the host that favours the solute most, with a chemical potential, counted from the element at 0 K, of −0.04 eV for Ge, in equilibrium with elemental Cr, solid NbGe₂ from the Materials Project and solid Nb₄CrGe₃ from our own calculations. The heat would be 0.40 eV on Ge1, 0.46 eV on Cr and 1.44 eV on Nb, in the growth that favours each. At saturation the heat on Ge2 is 0.73 eV, with chemical potentials, counted from the elements at 0 K, of −0.40 eV for Ga and −0.04 eV for Ge, in equilibrium with elemental Cr, solid NbGe₂ from the Materials Project, solid Nb₄CrGe₃ from our own calculations and solid Cr₅GaGe₂ from our own calculations. That heat depends on how stable solid Nb₄CrGe₃ and solid Cr₅GaGe₂ really are, for which only a predicted structure was used. The higher the heat at saturation, the less dissolves.", "With the Ga on Ge2, relaxing moves the nearest atoms: 3 Cr by 0.01 Å outwards; 6 Nb by 0.01 Å outwards. The Ga stays on the site, and as nearest neighbours has 3 Cr at 2.54 Å and 6 Nb at 2.72 Å. By the cell's stress and the host's bulk modulus, each atom of Ga would shrink the crystal by 0.5 Å³, or 3% of a mean atom's volume. The Ga has next to no moment. It changes the crystal's net moment by −0.89 μB.", "On Ge1 the Ga would change the volume by +0.1 Å³, and has 6 Cr at 2.47 Å and 3 Nb at 2.76 Å. On Cr it would change the volume by +1.0 Å³, and has 4 Ge at 2.53 to 2.59 Å, 2 Cr at 2.80 Å and 6 Nb at 2.91 to 3.02 Å. On Nb it would change the volume by +2.1 Å³, and has 5 Ge at 2.73 to 3.10 Å and 6 Cr at 2.77 to 2.93 Å.", "No site between the atoms was calculated. Each cell was relaxed again after the Ga had been pushed 0.3 Å off its place, so that no symmetry could hold it. That gained no more than 0.02 eV. A lower form may still have been missed. Zero-point motion and the entropy of vibrations are left out.", "The remaining notes are on the crystal's structure and ground state.", "Learned potentials relaxed some other structures of this formula and put them higher, and DFT didn't calculate them, so one may still be lower."]}, "run_times": {"this_property": ["Choice of a supercell: 2 s on 16 vCPUs (Intel Xeon).", "r²SCAN single point, 7 runs (spin-polarised): from 63 s (9 atoms, 1,050 k-points) to 5.8 min (54 atoms, 175 k-points) on 16 vCPUs (AMD EPYC), summing to 21 min.", "r²SCAN relaxation in a fixed cell, 12 runs (54 atoms, 3×3×3 k-mesh, spin-polarised): from 63 s (4 steps) to 3.9 min (5 steps) on 16 vCPUs, summing to 28 min.", "Together these used 13 vCPU-hours.", "Its runs, timed or not, include those on the perfect crystal, but not any shared ones behind its elements' energies and its competing phases."]}}